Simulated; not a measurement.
{"formula": "ScRhZn2", "space_group": "Pmmn", "property": "relaxed structure and formation energy", "method": {"name": "r²SCAN", "program": "dft", "known_error": "On alloys and other crystals with few anions or none in our tests, it missed measured formation enthalpies by 0.05 eV per atom and volumes by 1.5% on average. Its competing phases and elements may have used any of our builds. Put on one zero, their energies agreed within 0.13 meV per atom in nine of ten, but about one magnetic run in fifty ended in another state."}, "notes": ["A learned potential took the relaxation's first steps, and DFT finished it. No distortion of lower symmetry was looked for, except any that an order of spins or orbitals brings, so the crystal may be unstable against one.", "The hull is built from a list of measured and predicted phases of these elements, in the same method. Most of those were relaxed by a learned potential and then loosely by DFT, which in a few left the potential's cell as it was.", "In our tests the cohesive energies of 22 transition metals missed by 0.4 eV per atom on average, and a compound carries its elements' errors in proportion.", "The states at the Fermi level are averaged over about 0.1 eV.", "The formation energy is relative to hcp Sc (ferromagnetic in r²SCAN, unlike the real metal; the moments lower that metal by about 40 meV per Sc atom), fcc Rh and hcp Zn.", "Our list of phases has no other structure of this formula, so none was compared."], "structure": {"origin_choice": 2, "cell": {"a": 4.571, "b": 5.448, "c": 4.89}, "sites": [["Sc", "2a", 0.25, 0.25, 0.137], ["Rh", "2b", 0.25, 0.75, 0.1752], ["Zn", "4e", 0.25, 0.5067, 0.6521]], "relaxed_in": "r²SCAN", "before_relaxation": {"source": "a calculated one from the Open Quantum Materials Database", "space_group": "Pmmn", "origin_choice": 2, "cell": {"a": 4.61, "b": 5.488, "c": 4.937}, "sites": [["Sc", "2a", 0.25, 0.25, 0.135], ["Rh", "2b", 0.25, 0.75, 0.1702], ["Zn", "4e", 0.25, 0.5067, 0.6512]]}}, "values": {"formation_energy_eV_per_atom": -0.605, "energy_above_hull_meV_per_atom": 66, "cohesive_energy_eV_per_atom": 3.71, "band_gap_eV": 0.0, "states_at_fermi_level_per_eV_per_atom": 0.45, "unenhanced_sommerfeld_coefficient_mJ_per_K2_per_mol_of_atoms": 1.06, "density_g_per_cm3": 7.6, "volume_Å3_per_atom": 15.22, "magnetic_order": "none", "dimensions_of_bonding": 3, "is_polar": false, "nearest_neighbours_Å": {"Zn–Zn": 2.65, "Rh–Zn": 2.68, "Sc–Rh": 2.73}, "neighbours": {"Sc": "4 Rh (2 at 2.73 and 2 at 2.75 Å) and 8 Zn (2 at 2.75, 4 at 2.84 and 2 at 2.88 Å) [anticuboctahedron]", "Rh": "8 Zn (2 at 2.68, 4 at 2.81 and 2 at 2.88 Å) and 4 Sc (2 at 2.73 and 2 at 2.75 Å) [anticuboctahedron]", "Zn": "4 Zn (1 at 2.65, 2 at 2.73 and 1 at 2.80 Å), 4 Rh (1 at 2.68, 2 at 2.81 and 1 at 2.88 Å) and 4 Sc (1 at 2.75, 2 at 2.84 and 1 at 2.88 Å) [anticuboctahedron]"}, "shortest_distances_of_other_pairs_Å": {"Sc–Sc": 3.8, "Rh–Rh": 3.95}, "lowest_mixture_of_other_formulas": [{"formula": "ScRhZn4", "space_group": "F-43m", "share_of_atoms": 0.75, "formation_energy_eV_per_atom": -0.537, "structure_is_from": "Alexandria"}, {"formula": "ScRh", "space_group": "Pm-3m", "share_of_atoms": 0.25, "formation_energy_eV_per_atom": -1.075, "structure_is_from": "the Materials Project"}], "energy_above_that_mixture_meV_per_atom": 66}, "notes_on_the_results": {"notes": ["No lower state came from starting with parallel or opposed spins."]}, "run_times": {"relaxation_and_ground_state": ["The learned potential PET-MAD, first guess at the structure, which DFT may not use (8 atoms): 17 s on 4 vCPUs (AMD EPYC).", "r²SCAN single point, 7 runs (8 atoms): from 9 s (256 k-points, light settings) to 41 s (256 k-points, spin-polarised, light settings) on 4 vCPUs (Intel Xeon), summing to 2.1 min.", "r²SCAN single point, 4 runs (16 atoms, 128 k-points, spin-polarised, light settings): 12 to 18 s each on 16 vCPUs (Intel Xeon), summing to 60 s.", "r²SCAN relaxation (8 atoms, 300 k-points, 6 steps): 7 s on 16 vCPUs (Intel Xeon).", "r²SCAN single point with band energies (8 atoms, 360 k-points, bands at 308 k-points): 9 s on 16 vCPUs (Intel Xeon).", "Together these used 30 vCPU-minutes."]}}